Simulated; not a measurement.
{"formula": "Ca8As5Se", "space_group": "I-4", "property": "plasma frequency and Fermi velocity", "method": {"name": "r²SCAN+rVV10", "program": "The DFT code and BoltzTraP2 26.3.1", "known_error": "In our tests on 28 metals, its plasma frequencies missed the measured ones by 13% in the median and were mostly too high, most of all in the magnets Fe and FeSn, at 1.7 and 2.6 times the measured."}, "notes": ["BoltzTraP2 interpolated the bands from 87 irreducible k-points. The sums over the Fermi surface are at 300 K, without spin–orbit coupling. The plasma frequency is Drude's, unscreened. All electrons are taken to have one mean free path λ, which isn't calculated. Correlations that make electrons heavier are left out."], "structure": {"cell": {"a": 8.874, "c": 8.886}, "sites": [["Ca", "8g", 0.0688, 0.1781, 0.3043], ["Ca", "8g", 0.0723, 0.3187, 0.9402], ["As", "2a", 0, 0, 0], ["As", "8g", 0.1282, 0.2511, 0.6219], ["Se", "2c", 0, 0.5, 0.25]], "relaxed_in": "r²SCAN+rVV10", "starting_structure": "a calculated one from the Alexandria database"}, "values": {"plasma_frequency_eV": 1.65, "rms_fermi_velocity_1e5_m_per_s": 2.38, "resistivity_times_mean_free_path_1e-16_ohm_m2": 46.7, "lowest_plasma_frequency_eV": 1.65, "highest_plasma_frequency_eV": 1.66, "resistivity_times_mean_free_path_along_best_axis_1e-16_ohm_m2": 46.2, "resistivity_times_mean_free_path_along_worst_axis_1e-16_ohm_m2": 47.7}, "ground_state": {"method": "r²SCAN+rVV10", "program": "dft", "energy_above_hull_meV_per_atom": 16, "magnetic_order": "none"}, "notes_on_the_results": {"notes": ["The plasma frequency is 1.65 eV in the ab plane and 1.66 along c, with a root mean square of 1.65. On their own k-mesh, these sums have 0.46 states per eV and atom at the Fermi level.", "The resistivity times λ is 46.2 × 10⁻¹⁶ Ω m² in the ab plane and 47.7 along c, with a harmonic mean of 46.7.", "The remaining notes are on the crystal's structure and ground state.", "The ground state's Fermi level lies about 0.5 eV below a gap of about 1.9 eV, with 1 hole between them for every 14 atoms."]}, "run_times": {"this_property": ["r²SCAN+rVV10 single point with band energies, 3 runs (14 atoms, 5×5×5 k-mesh): from 14 s (bands at 36 k-points) to 42 s (bands at 320 k-points) on 16 vCPUs (AMD EPYC), summing to 81 s.", "BoltzTraP2, band interpolation and Boltzmann transport, 2 runs (14 atoms, 5 bands): 2 s (87 irreducible k-points) and 3 s (36 irreducible k-points) on 4 vCPUs (AMD EPYC).", "Together these used 22 vCPU-minutes."]}}